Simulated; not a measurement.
{"formula": "MgPaI6", "space_group": "C2/m", "property": "electric field gradients and quadrupole couplings", "method": {"name": "r²SCAN+rVV10", "program": "dft", "known_error": "In our tests on 74 crystals, none a known magnet or with a U, 83 quadrupole couplings lay typically 10% from the measured ones, but small ones can be far off, and in four salts with nearly degenerate d orbitals Fe's Mössbauer splittings were mostly 1.6 to 3 times too large."}, "notes": ["The gradients are for atoms at rest. Vzz is the tensor's principal value of largest size. A coupling is the size of eQVzz/h, for the isotope's tabulated quadrupole moment Q (Stone, IAEA, INDC(NDS)-0833, 2021). A site's number counts its element's sites in the structure's order.", "Spin–orbit coupling is left out, which can move the gradients at and beside Pa and I. In our tests it moved some heavy elements' by next to nothing, and Bi's in Bi₂Se₃ by over half.", "The gradients are those of the magnetic state, whose order, uneven filling of the orbitals or slight distortion can give a site a gradient or an asymmetry that the structure's symmetry forbids. Where it makes a site's atoms differ, the largest is given. An NQR line leaves out the hyperfine field of that order, which would split it.", "The remaining notes are on the crystal's structure and ground state.", "Few compounds of Pa have been made, so a missing competing phase is likelier than usual.", "A partly filled 5f shell has several states in r²SCAN, and a calculation can end in one that is up to 0.1 eV per atom above the lowest, with another gap and another ranking of the magnetic orders.", "r²SCAN puts the filled 5f levels of protactinium too high and the empty ones too low, so the real gap may be much wider than r²SCAN's, as it was by 1.5 to 2 eV in our tests of three dioxides.", "With spin–orbit coupling a gap in r²SCAN+rVV10 is usually too narrow, so it needn't be nearer the real one than the gap without.", "r²SCAN+rVV10 can choose the wrong magnetic order, or give one to a crystal that really has none."], "caution": "The crystal's structure or ground state is in some doubt; see the notes after the results.", "structure": {"cell": {"a": 7.326, "b": 12.808, "c": 7.331, "beta": 109.48}, "sites": [["Mg", "2a", 0, 0, 0], ["Pa", "2d", 0, 0.5, 0.5], ["I", "4i", 0.2514, 0, 0.7517], ["I", "8j", 0.2369, 0.1635, 0.2402]], "relaxed_in": "r²SCAN+rVV10", "starting_structure": "a calculated one from the Alexandria database"}, "values": {"sites": {"Mg": {"Vzz_1e21_V_per_m2": 0.95, "asymmetry": 0.18, "isotope": "25Mg", "quadrupole_coupling_size_MHz": 4.55, "highest_NQR_line_MHz": 1.36}, "Pa": {"Vzz_1e21_V_per_m2": null}, "I1": {"Vzz_1e21_V_per_m2": 26.5, "asymmetry": 0.1, "Vzz_axis": "along its bonds to Mg and Pa", "isotope": "127I", "quadrupole_coupling_size_MHz": 441, "highest_NQR_line_MHz": 132}, "I2": {"Vzz_1e21_V_per_m2": -19.2, "asymmetry": 0.41, "Vzz_axis": "at 90° to its shortest bond (to Mg)", "isotope": "127I", "quadrupole_coupling_size_MHz": 320, "highest_NQR_line_MHz": 93.1}}}, "ground_state": {"method": "r²SCAN+rVV10", "program": "dft", "energy_above_hull_meV_per_atom": 33, "magnetic_order": "ferromagnetic", "kind_of_order_is_decided_in_this_method": false}, "notes_on_the_results": {"notes": ["In 10²¹ V/m², Vzz comes out as −4.31 (asymmetry 0.56) at Pa. That isn't given as a value, since the f shell may be partly filled, and this calculation can't be relied on for which of its orbitals are filled.", "By Löwdin's projections, I1's p orbital along the axis of Vzz holds 1.68 electrons, and the two across it 1.84 each on average; I2's p orbital along the axis of Vzz holds 1.85 electrons, and the two across it 1.73 each on average. These counts move charge from anions to cations, so they compare only between sites with like neighbours, and to about 0.03 electron. In our tests an imbalance of under 0.2 electron followed the gradient poorly.", "The remaining notes are on the crystal's structure and ground state.", "The ground state's moments on protactinium are the spins alone, without the orbital moments that spin–orbit coupling brings. The real moments on protactinium, and their order, may be quite different, or they may vanish.", "The magnetic order is undecided, since the lowest states are too close to rank with confidence. The spins lie 7.3 Å or more apart and hardly couple, so they would be paramagnetic at all but the lowest temperatures."]}, "run_times": {"this_property": ["r²SCAN+rVV10 single point with electric field gradients (8 atoms, 120 k-points, spin-polarised): 37 s on 16 vCPUs (Intel Xeon).", "r²SCAN+rVV10 single point (8 atoms, 120 k-points, spin-polarised): 39 s on 16 vCPUs (Intel Xeon).", "Together these used 20 vCPU-minutes."]}}